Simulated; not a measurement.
{"formula": "Mg4Ta2O9", "space_group": "P-3c1", "property": "relaxed structure and ground state", "method": {"name": "BLYP", "program": "dft", "in_general": "The crystal is relaxed with density functional theory in a plane-wave PAW code, using BLYP, a GGA functional, with spin. DFT starts from a learned potential's guess (PET-MAD or PET-OMat) where that lies near the starting structure, and from the starting structure too where the guess goes far. A few collinear magnetic orders are tried wherever a moment survives, and the relaxation keeps the starting symmetry unless such an order lowers it. All this is at 0 K, for perfectly ordered crystals, without zero-point energy, spin–orbit coupling, a Hubbard U or long-range dispersion forces."}, "structure": {"cell": {"a": 5.236, "c": 14.307}, "sites": [["Mg", "4d", "1/3", "2/3", 0.0162], ["Mg", "4d", "1/3", "2/3", 0.308], ["Ta", "4c", 0, 0, 0.1427], ["O", "6f", 0.2888, 0, 0.25], ["O", "12g", 0.028, 0.3444, 0.9154]], "relaxed_in": "BLYP", "starting_structure": "a measured one from the Crystallography Open Database", "before_relaxation": {"space_group": "P-3c1", "cell": {"a": 5.165, "c": 14.046}, "sites": [["Mg", "4d", "1/3", "2/3", 0.0164], ["Mg", "4d", "1/3", "2/3", 0.3085], ["Ta", "4c", 0, 0, 0.1426], ["O", "6f", 0.29, 0, 0.25], ["O", "12g", 0.033, 0.351, 0.914]]}}, "values": {"volume_Å3_per_atom": 11.32, "density_g_per_cm3": 5.9, "formation_energy_eV_per_atom": -3.01, "band_gap_eV": 4.24, "least_direct_gap_eV": 4.25, "magnetic_order": "none"}, "measured": ["Measured at an unlisted temperature: a = 5.165 Å and c = 14.046 Å (Halle and Müller-Buschbaum, Zeitschrift für anorganische und allgemeine Chemie, 1988; COD 2002422). The relaxed volume is 4.7% larger. In the measured cell, the relaxed fractional coordinates put every atom within 0.04 Å of its measured place."], "notes_on_the_results": {"notes": ["Relaxed Mg₄Ta₂O₉: space group P-3c1, 30 atoms in the primitive cell, 11.32 Å³ per atom, 5.90 g/cm³", "Neighbours: Mg1 has 6 O (3 at 2.11 and 3 at 2.19 Å) [MgO₆ octahedron, angles 81 to 100°]. Mg2 has 6 O (3 at 2.05 and 3 at 2.25 Å) [MgO₆ octahedron, angles 79 to 105°]. Ta has 6 O (3 at 1.92 and 3 at 2.15 Å) [TaO₆ octahedron, uneven bonds, angles 75 to 103°]. O1 has 2 Mg at 2.05 Å and 2 Ta at 2.15 Å. O2 has 1 Ta at 1.92 Å and 3 Mg (1 at 2.11, 1 at 2.19 and 1 at 2.25 Å). The shortest Mg–Mg distance is 2.98 Å, Ta–Ta 3.07 Å and Mg–Ta 3.10 Å.", "Formation energy: −3.010 eV per atom, from hcp Mg (space group P6_3/mmc), bcc Ta (space group Im-3m) and O₂ molecules.", "Magnetism: no moments survive from a start with parallel spins.", "Band gap (BLYP): 4.24 eV, indirect, from K to Γ. The least direct gap is 4.25 eV, at Γ."]}, "run_times": {"this_calculation": ["BLYP single point, 2 runs (30 atoms): 8 s (36 k-points, spin-polarised) and 8 s (144 k-points) on 4 vCPUs (AMD EPYC).", "BLYP relaxation (30 atoms, 36 k-points, 10 steps): 44 s on 4 vCPUs (AMD EPYC).", "BLYP single point with band energies (30 atoms, 36 k-points, bands at 49 k-points): 8 s on 16 vCPUs (AMD EPYC).", "BLYP single point with band energies (30 atoms, 36 k-points, bands at 16 k-points): 8 s on 4 vCPUs (AMD EPYC).", "Together these used 6.7 vCPU-minutes."]}}